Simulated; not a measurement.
{"formula": "Sr6P3N", "space_group": "R-3", "property": "refractive index and optical absorption", "method": {"name": "r²SCAN+rVV10 by independent particles, moved to HSE06's gap, without excitons, local fields, phonons or spin–orbit coupling", "program": "dft", "known_error": "In our tests on 54 crystals with direct gaps over 1.2 eV, it missed the refractive index measured below the gap by 3% on average, while Abbe numbers were about a quarter too high, and absorption near the edge was often only half the measured."}, "notes": ["The onsets share the error of HSE06's gap. In our tests on 150 semiconductors to which it gave 1 to 4 eV, HSE06 missed the measured gap by 0.3 eV on average, and was up to about 1 eV too narrow in ionic ones.", "The remaining notes are on the crystal's structure and ground state.", "The gap in r²SCAN+rVV10 is typically 20 to 30% too narrow, by our tests."], "caution": "Some of these results are doubtful; see the notes after them.", "structure": {"cell": {"a": 12.554, "c": 13.721}, "sites": [["Sr", "18f", 0.0308, 0.1982, 0.4008], ["Sr", "18f", 0.0307, 0.186, 0.8943], ["P", "18f", 0.0477, 0.2708, 0.1898], ["N", "3a", 0, 0, 0], ["N", "3b", 0, 0, 0.5]], "relaxed_in": "r²SCAN+rVV10", "starting_structure": "a calculated one from the Open Quantum Materials Database"}, "values": {"refractive_index_at_long_wavelengths": 2.46, "electronic_permittivity": 6.03, "refractive_index_at_589_nm": 2.88, "refractive_index_at_589_nm_by_polarisation": {"across c": 2.9, "along c": 2.85}, "birefringence_at_long_wavelengths": 0.01, "birefringence_at_589_nm": 0.048, "abbe_number": null, "onset_of_direct_absorption_at_1_per_μm_eV": 1.93, "onset_above_band_gap_eV": 0.39, "onset_of_direct_absorption_at_10_per_μm_eV": 2.5, "direct_absorption_at_589_nm_per_μm": 1.3, "efficiency_of_an_ideal_solar_cell_0.5_μm_thick_by_direct_absorption_percent": 18.5}, "ground_state": {"method": "r²SCAN+rVV10", "program": "dft", "energy_above_hull_meV_per_atom": 55, "magnetic_order": "none"}, "notes_on_the_results": {"notes": ["Every transition is moved up by 0.48 eV, which makes the least direct gap 1.74 eV, as in HSE06. The band gap in HSE06 is 1.54 eV, and without phonons nothing is absorbed between the two.", "The transition across r²SCAN+rVV10's least direct gap, at Γ, is weak: its Kane energy 2|p|²/m is 0.13 eV, as a mean over polarisations (0.00 across c and 0.39 along c). The first transition at that point whose mean Kane energy is 1 eV or more lies 0.54 eV higher.", "Some polarisation reaches 1 per μm at 1.88 eV, and at 2.27 eV all of them do, a spread of 0.40 eV. By axis, it is first reached at 1.88 eV across c and 2.27 eV along c.", "Up to 9 eV, the mean ε₂, smoothed, has a peak of 8.6 at 3.6 eV.", "Light of 589 nm lies above the direct gap, so the index there is the real part of a complex one, which we haven't tested and which can change fast with the wavelength. The mean index rises by 0.4184 from 656 to 486 nm, for an Abbe number of 4.5, which doesn't count, since the crystal absorbs at or near those wavelengths.", "Sunlight (AM1.5G) offers 27.6 mA/cm² above the band gap of 1.54 eV, of which a film 500 nm thick on a mirror, with no reflection at its front, absorbs 16.3 by direct transitions. With only the radiative loss of a perfect absorber with that gap, a film's efficiency would be 18.5%."]}, "run_times": {"this_property": ["HSE06 single point (20 atoms, 32 k-points): 20 s on 32 vCPUs (AMD EPYC).", "r²SCAN+rVV10 single point with independent-particle optics, 2 runs (20 atoms, 32 k-points): 50 s (1 k-point for the optics, 92 empty bands) and 24 min (169 empty bands) on 4 vCPUs (AMD EPYC).", "Together these used 1.9 vCPU-hours."]}}